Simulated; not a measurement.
{"material": "amorphous Fe₃₄Co₂₈P₂₄Si₁₄", "nominal_atomic_percent": {"Co": 28.0, "Fe": 34.0, "P": 24.0, "Si": 14.0}, "how_its_cells_were_made": "The learned potential PET-OMat-S 1.0 cooled 4 melts of about 100 atoms (starting temperature 1500 to 1700 K) at 16 to 19 K/ps, with its pressure corrected to DFT's, to 45% of their starting temperature, and then to 300 K in a few ps. VASP, in r²SCAN at one k-point, with collinear spin from a ferromagnetic start, then relaxed each glass's atoms and volume at 0 K. So fast a quench leaves more disorder than a real glass has, and the composition may really crystallise or unmix.", "cell": "Number 3 of 4. One cell's values scatter about the glass's.", "atoms_in_the_cell": {"Co": 28, "Fe": 34, "P": 24, "Si": 14}, "structure": {"method": "A learned potential's quench, relaxed in r²SCAN by VASP.", "cubic_cell_side_angstrom": 10.426, "positions_angstrom": {"Co": [[1.98, 9.63, 10.31], [7.03, 0.67, 5.29], [1.25, 0.0, 4.31], [2.19, 5.49, 8.61], [1.12, 3.63, 5.74], [0.87, 7.05, 6.95], [0.06, 8.23, 1.13], [8.06, 3.32, 4.93], [3.51, 0.68, 8.42], [2.93, 1.19, 2.87], [9.05, 4.62, 1.06], [7.09, 7.64, 2.59], [4.6, 5.22, 2.45], [9.31, 8.7, 7.5], [4.11, 1.36, 5.32], [8.8, 4.64, 8.88], [6.59, 1.92, 1.2], [6.78, 5.97, 0.67], [5.34, 0.39, 3.25], [3.77, 5.36, 5.0], [5.1, 9.38, 5.42], [5.03, 3.83, 0.52], [3.81, 7.37, 9.98], [6.07, 5.04, 6.01], [5.86, 2.57, 6.89], [1.91, 8.15, 3.22], [7.73, 0.05, 2.66], [1.77, 1.51, 6.83]], "Fe": [[1.2, 9.62, 7.69], [9.73, 7.76, 3.37], [9.49, 5.03, 6.26], [9.12, 9.58, 4.85], [6.13, 4.64, 8.71], [9.93, 1.69, 5.11], [9.92, 0.24, 0.98], [6.05, 0.44, 9.23], [4.86, 2.82, 3.06], [4.12, 1.25, 0.45], [1.98, 3.92, 3.15], [3.53, 3.62, 7.2], [9.26, 0.59, 8.71], [10.17, 2.69, 9.98], [5.08, 8.69, 7.96], [2.71, 3.11, 9.6], [8.6, 5.6, 3.75], [6.18, 8.47, 0.12], [4.57, 7.51, 3.67], [0.97, 7.3, 9.52], [9.53, 2.6, 7.3], [4.4, 6.21, 7.53], [7.49, 2.43, 8.87], [6.93, 4.12, 2.45], [3.9, 9.21, 1.6], [3.07, 7.77, 5.71], [2.68, 5.22, 0.81], [8.54, 7.39, 9.74], [7.58, 6.52, 7.27], [1.49, 1.69, 0.99], [8.88, 2.41, 2.46], [7.19, 8.65, 6.3], [0.6, 5.89, 2.02], [0.85, 6.03, 4.58]], "P": [[6.92, 9.12, 4.13], [7.62, 3.93, 7.09], [5.6, 0.42, 6.97], [5.4, 7.18, 5.8], [6.32, 6.83, 9.06], [5.12, 7.19, 1.59], [9.75, 6.42, 8.2], [3.24, 3.09, 1.53], [4.79, 3.46, 5.22], [2.07, 2.05, 4.66], [2.74, 6.12, 3.18], [10.19, 9.2, 9.55], [8.77, 0.4, 6.6], [9.81, 0.46, 3.22], [2.15, 5.42, 6.42], [8.35, 1.41, 0.16], [6.91, 2.04, 3.54], [8.79, 6.69, 1.52], [5.88, 10.32, 1.19], [7.25, 3.87, 0.1], [4.08, 5.09, 9.47], [0.3, 3.44, 1.77], [1.45, 10.03, 2.08], [4.2, 9.59, 9.82]], "Si": [[8.27, 8.99, 1.04], [1.06, 3.57, 8.0], [2.21, 7.52, 1.09], [2.7, 7.89, 8.06], [1.29, 1.13, 9.12], [3.49, 9.64, 3.91], [0.44, 4.98, 10.06], [6.22, 5.84, 3.91], [4.96, 2.51, 8.99], [3.07, 10.04, 6.41], [0.75, 8.49, 5.29], [9.1, 7.26, 5.56], [7.44, 9.15, 8.62], [10.12, 3.88, 4.05]]}}, "density": {"method": "The volume that VASP's r²SCAN gave after the learned potential's quench.", "known_error": "Against 31 measured amorphous metals it was 3% high on average, and its root-mean-square error in a change was 9%.", "g_per_cm3": 6.86}}